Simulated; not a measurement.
{"material": "amorphous SiO₂/largely crystalline HfO₂ with an oxide layer of 50% Pa and 50% Ta, at 3.6×10¹⁴ cations/cm²", "family": "thinner and thicker dipole layers between amorphous silica and largely crystalline hafnia", "design": {"dopant": "Ta", "codopant": "Pa", "share": 50, "cations": 4}, "added_cations_1e14_per_cm2": {"Pa": 1.81, "Ta": 1.81}, "method": "Learned potentials made this structure. NEP89 quenched the two films, and PET-MAD relaxed them, and then, with every mass set to 25 u, melted the middle of the stack at 5000 K, held it at 3200 K for 4.5 ps, cooled it to 1400 K in 9 ps and then to 100 K, and relaxed it. r²SCAN at 500 eV (PAW, Γ point, dipole correction) then relaxed it for up to 12 steps, towards 0.12 eV/Å. Atoms tagged 0 stayed where the potentials put them, and those tagged 2 moved as one body. The undoped stacks' and crystalline oxides' values were calculated beforehand in the DFT code, with the same PAW files. A threshold shift is the vacuum step of a blank, which is the same stack with a layer of HfO₂, less this stack's. The blank's layer has as many cations as this one. What HSE06 adds to the blank is taken from a blank with eight. No cell was tested for whether bonds still join the silica to the hafnia.", "check_against_measurements": "At this dose the method failed its check. With La, Al and Y, mean shifts from the blank were 0.165 V off, where predicting no shift gives 0.166, though the three came out in the measured order. From the stack with no layer, which wasn't the check's zero, they were 0.05 V off. The measured values were interpolated or scaled from other doses, and the other elements and quantities are unchecked at this one. No measured shift was compared for Pa. Measured with Ta alone, in other stacks: about +0.1 V from a cap of unknown dose (Sato et al., VLSI Symposium 2008).", "limits": "There is no silicon channel, gate metal or fixed charge, and the layer was put at the interface by hand. The potentials have no explicit long-range electrostatics. PET-MAD's energies favour large dipoles more than r²SCAN's do, so it probably exaggerates differences between layers. The slab's free faces can set its gap. The melt's height is fixed by an assumed volume for each oxide, which the added thickness mostly repeats.", "note": "This is one small glass. Its step scatters from glass to glass by 0.6 to 1.2 V, depending on the layer, so only the mean of many is a prediction. A state's shares are as the DFT code divides it among the atoms, and another division would give other shares.", "zero_of_the_shifts": "The blank only adds HfO₂ to HfO₂, which should shift nothing, yet its vacuum step lies 0.21 ± 0.05 V from that of the stack with no layer, for an unknown cause. So the zero of these shifts is unsure by about that much, and those from the blank were mostly more negative than the measured ones.", "threshold_shift_of_all_cells_V": {"mean": -0.216, "standard_error": 0.064, "cells": 125, "mean_from_the_stack_with_no_layer": -0.003}, "r2SCAN": {"vacuum_step_hafnia_less_silica_eV": -1.439, "slab_gap_eV": 3.276, "highest_filled_state_shares": {"Si": 0.0, "O": 0.95, "Hf": 0.05, "Ta": 0.0, "Pa": 0.0}, "lowest_empty_state_shares": {"Si": 0.0, "O": 0.09, "Hf": 0.01, "Ta": 0.0, "Pa": 0.9}, "threshold_shift_V": 0.101, "largest_force_left_eV_per_angstrom": 0.082, "dopants": {"Pa": {"effective_coordination_number": 4.8, "oxygen_bond_angstrom": 2.129, "share_of_its_oxygens_on_Si": 0.55, "share_of_its_oxygens_on_Hf": 0.36}, "Ta": {"effective_coordination_number": 4.51, "oxygen_bond_angstrom": 1.909, "share_of_its_oxygens_on_Si": 0.4, "share_of_its_oxygens_on_Hf": 0.6}}, "Si_O_Si_bridges": 41, "oxygens_on_one_Si": 14, "O_O_bonds": 0}, "structure_from_the_learned_potentials": {"cell_angstrom": [10.5, 10.5, 28.0], "elements": "Si O O O O Si Si O O O Si O Si O O Si Si O Si Si O O O O O O O Si O O Si O O O O O O O Si O Si Si O O Si O Si O O O O Si O O O O Si O O O Si O O Si O O Si O O Si Si Si O O O O Hf O O Hf Hf O O O O O Hf O O O O O Hf O O O Hf O O O O O O Hf O O Hf Hf Hf O O O O O Hf O O Hf Hf Hf O O Hf O O Hf O O O O Hf Hf O O Hf O Hf O Hf Hf O Hf Hf O O Ta O O O O O O O O Ta O Pa Pa", "tags": "11111010010010001101010101001101001111001001101010010010000111100101101111211121121112111212112221221111212212122111111222222121212211222212222211111111111111", "positions_angstrom": [[6.815, 4.724, 11.609], [7.452, 9.801, 11.839], [1.348, 8.963, 13.404], [10.197, 9.768, 11.584], [6.002, 3.765, 12.636], [1.683, 9.349, 5.806], [9.129, 7.026, 9.454], [3.358, 4.165, 8.402], [4.925, 0.256, 5.564], [8.606, 8.488, 9.985], [9.61, 0.079, 5.991], [5.833, 0.377, 8.031], [2.296, 6.125, 15.926], [0.012, 7.313, 8.683], [5.95, 8.423, 5.234], [5.747, 9.278, 8.301], [8.543, 2.545, 9.85], [9.709, 7.384, 13.569], [7.364, 8.308, 6.079], [3.65, 1.374, 11.343], [2.105, 6.207, 7.65], [8.901, 2.739, 13.272], [8.967, 1.576, 5.813], [0.825, 2.878, 14.357], [4.511, 8.769, 7.355], [5.505, 8.51, 9.739], [7.072, 8.589, 7.662], [4.584, 9.181, 5.761], [8.654, 0.985, 10.395], [0.114, 8.549, 15.747], [1.116, 0.447, 8.111], [3.208, 2.433, 12.501], [8.209, 4.13, 6.503], [3.106, 8.949, 5.083], [7.776, 5.537, 12.702], [2.602, 7.294, 17.027], [7.508, 3.616, 10.57], [5.127, 0.741, 11.626], [8.014, 2.541, 6.735], [8.266, 6.064, 8.403], [8.735, 9.89, 10.879], [0.682, 6.831, 7.278], [0.907, 7.991, 6.2], [0.561, 1.643, 12.023], [6.228, 0.002, 12.603], [1.533, 2.036, 8.096], [10.461, 2.866, 12.935], [8.243, 2.182, 8.307], [1.482, 5.11, 9.995], [2.145, 10.183, 7.118], [6.48, 2.259, 6.327], [0.955, 0.251, 11.282], [10.131, 0.107, 7.548], [10.202, 5.732, 6.622], [3.807, 6.446, 9.578], [7.892, 6.78, 5.909], [8.597, 5.654, 6.853], [3.987, 2.076, 7.136], [8.492, 9.428, 5.671], [9.541, 5.974, 10.63], [4.923, 7.141, 10.524], [6.047, 5.947, 10.814], [9.952, 3.378, 9.899], [5.31, 1.259, 6.768], [0.48, 10.253, 5.112], [3.508, 1.94, 9.822], [3.064, 2.584, 8.334], [1.079, 0.103, 9.669], [4.168, 7.608, 11.868], [2.675, 5.5, 8.969], [0.519, 7.94, 14.317], [0.06, 4.699, 10.65], [3.936, 8.656, 15.496], [0.446, 7.748, 18.786], [2.025, 9.226, 21.103], [5.932, 2.554, 16.928], [7.261, 9.023, 16.837], [3.695, 7.784, 19.116], [9.024, 9.226, 21.102], [2.04, 1.362, 18.493], [2.018, 6.409, 18.821], [3.776, 8.9, 22.916], [3.647, 5.219, 19.245], [2.305, 2.542, 16.384], [1.985, 10.174, 17.383], [2.021, 1.254, 20.902], [10.465, 3.714, 16.356], [0.211, 2.406, 18.036], [3.497, 5.147, 15.609], [5.524, 3.975, 21.102], [7.272, 0.101, 19.255], [9.025, 3.978, 21.105], [5.294, 6.436, 18.859], [7.606, 7.727, 15.345], [3.774, 1.207, 22.856], [0.273, 6.46, 22.866], [3.776, 10.339, 21.385], [0.2, 0.129, 19.232], [7.275, 6.458, 22.861], [2.026, 3.978, 21.1], [0.367, 5.277, 19.376], [8.626, 8.087, 17.938], [3.861, 0.051, 19.151], [5.619, 1.254, 18.64], [0.277, 3.648, 22.915], [6.771, 1.015, 13.742], [5.524, 7.754, 22.492], [0.274, 10.341, 21.386], [7.315, 4.085, 17.483], [7.273, 3.648, 22.917], [7.464, 2.664, 18.912], [0.274, 8.902, 22.915], [9.022, 1.254, 20.905], [8.576, 2.82, 16.215], [3.887, 9.066, 17.541], [5.489, 5.009, 17.467], [5.787, 7.909, 17.63], [8.97, 1.313, 18.734], [9.248, 6.411, 18.848], [9.024, 7.754, 22.492], [9.026, 6.506, 20.908], [3.776, 6.458, 22.864], [5.524, 2.503, 22.491], [5.522, 1.253, 20.905], [0.274, 1.208, 22.858], [4.152, 3.593, 16.794], [7.273, 8.9, 22.916], [1.669, 6.763, 14.572], [5.522, 6.501, 20.908], [8.89, 10.493, 17.159], [9.025, 2.503, 22.491], [2.024, 7.755, 22.495], [9.152, 4.96, 17.476], [7.291, 5.586, 19.196], [0.275, 5.093, 21.392], [5.526, 9.225, 21.099], [3.775, 5.092, 21.39], [7.275, 1.207, 22.862], [0.041, 9.271, 17.564], [7.275, 5.09, 21.39], [2.023, 6.506, 20.911], [2.025, 2.503, 22.487], [7.276, 10.341, 21.388], [3.774, 3.649, 22.915], [4.502, 2.821, 14.902], [2.795, 2.21, 14.4], [7.1, 4.864, 15.32], [2.955, 0.445, 14.437], [9.718, 5.134, 14.993], [2.586, 0.082, 11.624], [0.3, 4.26, 12.184], [5.527, 9.353, 13.462], [1.297, 5.251, 16.922], [3.797, 2.458, 18.493], [8.384, 6.243, 14.358], [5.581, 10.35, 17.151], [3.497, 8.855, 13.544], [7.016, 2.956, 14.387]]}, "structure_after_r2SCAN": {"cell_angstrom": [10.5, 10.5, 28.0], "elements": "Si O O O O Si Si O O O Si O Si O O Si Si O Si Si O O O O O O O Si O O Si O O O O O O O Si O Si Si O O Si O Si O O O O Si O O O O Si O O O Si O O Si O O Si O O Si Si Si O O O O Hf O O Hf Hf O O O O O Hf O O O O O Hf O O O Hf O O O O O O Hf O O Hf Hf Hf O O O O O Hf O O Hf Hf Hf O O Hf O O Hf O O O O Hf Hf O O Hf O Hf O Hf Hf O Hf Hf O O Ta O O O O O O O O Ta O Pa Pa", "tags": "11111010010010001101010101001101001111001001101010010010000111100101101111211121121112111212112221221111212212122111111222222121212211222212222211111111111111", "positions_angstrom": [[6.843, 4.667, 11.584], [7.475, 9.75, 11.744], [1.444, 8.806, 13.236], [10.227, 9.746, 11.585], [6.071, 3.705, 12.638], [1.683, 9.349, 5.806], [9.142, 7.005, 9.45], [3.358, 4.165, 8.402], [4.925, 0.256, 5.564], [8.64, 8.478, 9.949], [9.61, 0.079, 5.991], [5.833, 0.377, 8.031], [2.488, 5.936, 15.754], [0.012, 7.313, 8.683], [5.95, 8.423, 5.234], [5.747, 9.278, 8.301], [8.575, 2.522, 9.838], [9.853, 7.211, 13.446], [7.364, 8.308, 6.079], [3.684, 1.337, 11.298], [2.105, 6.207, 7.65], [8.963, 2.659, 13.224], [8.967, 1.576, 5.813], [0.902, 2.778, 14.3], [4.511, 8.769, 7.355], [5.523, 8.486, 9.734], [7.072, 8.589, 7.662], [4.584, 9.181, 5.761], [8.711, 0.965, 10.373], [0.325, 8.338, 15.625], [1.116, 0.447, 8.111], [3.268, 2.407, 12.451], [8.209, 4.13, 6.503], [3.106, 8.949, 5.083], [7.852, 5.456, 12.637], [2.946, 7.044, 16.863], [7.512, 3.569, 10.535], [5.179, 0.728, 11.541], [8.014, 2.541, 6.735], [8.266, 6.064, 8.403], [8.787, 9.87, 10.835], [0.682, 6.831, 7.278], [0.907, 7.991, 6.2], [0.629, 1.619, 11.954], [6.265, -0.043, 12.5], [1.533, 2.036, 8.096], [10.52, 2.812, 12.892], [8.243, 2.182, 8.307], [1.498, 5.112, 10.005], [2.145, 10.183, 7.118], [6.48, 2.259, 6.327], [1.001, 0.203, 11.258], [10.131, 0.107, 7.548], [10.202, 5.732, 6.622], [3.828, 6.432, 9.557], [7.892, 6.78, 5.909], [8.597, 5.654, 6.853], [3.987, 2.076, 7.136], [8.492, 9.428, 5.671], [9.562, 5.957, 10.622], [4.968, 7.092, 10.485], [6.078, 5.89, 10.784], [9.97, 3.37, 9.898], [5.31, 1.259, 6.768], [0.48, 10.253, 5.112], [3.526, 1.914, 9.794], [3.064, 2.584, 8.334], [1.099, 0.045, 9.65], [4.225, 7.522, 11.849], [2.675, 5.5, 8.969], [0.669, 7.758, 14.17], [0.08, 4.687, 10.653], [4.064, 8.64, 15.392], [0.688, 7.55, 18.605], [2.244, 8.998, 20.946], [6.135, 2.425, 16.786], [7.48, 8.891, 16.775], [3.889, 7.583, 18.999], [9.243, 8.998, 20.944], [2.224, 1.17, 18.396], [2.238, 6.205, 18.657], [3.995, 8.672, 22.758], [3.857, 4.99, 19.061], [2.411, 2.456, 16.324], [2.188, 10.003, 17.274], [2.24, 1.025, 20.744], [10.642, 3.539, 16.271], [0.398, 2.234, 17.976], [3.611, 4.875, 15.386], [5.744, 3.746, 20.944], [7.486, -0.138, 19.072], [9.244, 3.75, 20.948], [5.49, 6.264, 18.713], [7.801, 7.572, 15.288], [3.993, 0.979, 22.698], [0.493, 6.231, 22.709], [3.995, 10.11, 21.228], [0.393, -0.073, 19.087], [7.494, 6.23, 22.704], [2.245, 3.749, 20.943], [0.589, 5.078, 19.221], [8.851, 7.937, 17.849], [4.087, -0.155, 19.019], [5.831, 1.071, 18.505], [0.496, 3.42, 22.757], [6.863, 0.925, 13.648], [5.743, 7.525, 22.334], [0.493, 10.112, 21.229], [7.516, 3.924, 17.41], [7.492, 3.42, 22.759], [7.625, 2.454, 18.811], [0.493, 8.673, 22.757], [9.241, 1.026, 20.747], [8.773, 2.65, 16.181], [4.108, 8.89, 17.424], [5.681, 4.867, 17.301], [5.993, 7.77, 17.533], [9.175, 1.136, 18.582], [9.481, 6.244, 18.716], [9.243, 7.526, 22.335], [9.245, 6.277, 20.75], [3.995, 6.229, 22.706], [5.743, 2.274, 22.334], [5.741, 1.025, 20.748], [0.493, 0.979, 22.7], [4.333, 3.445, 16.718], [7.492, 8.671, 22.758], [1.892, 6.646, 14.412], [5.741, 6.273, 20.75], [9.12, 10.327, 16.996], [9.244, 2.274, 22.333], [2.243, 7.527, 22.338], [9.344, 4.802, 17.366], [7.494, 5.395, 19.054], [0.494, 4.864, 21.235], [5.745, 8.996, 20.942], [3.995, 4.863, 21.233], [7.494, 0.978, 22.705], [0.252, 9.091, 17.427], [7.494, 4.862, 21.232], [2.242, 6.277, 20.753], [2.244, 2.274, 22.33], [7.495, 10.112, 21.231], [3.994, 3.42, 22.758], [4.649, 2.578, 14.849], [2.887, 2.132, 14.344], [7.279, 4.688, 15.246], [2.924, 0.364, 14.316], [9.878, 4.998, 14.912], [2.643, 0.034, 11.574], [0.342, 4.23, 12.178], [5.546, 9.318, 13.342], [1.457, 5.14, 16.768], [4.003, 2.242, 18.359], [8.537, 6.09, 14.286], [5.798, 10.205, 17.004], [3.556, 8.773, 13.468], [7.082, 2.816, 14.348]]}, "run_times": ["melt and quench of 2 cells with the learned potential PET-MAD, 64 runs (158 atoms): 1,996 to 6,061 s each on 4 vCPUs (AMD EPYC, Intel Xeon).", "r²SCAN relaxation, 128 runs (158 atoms): 222 to 3,724 s each on 16 vCPUs (AMD EPYC, Intel Xeon).", "HSE06 single point, 4 runs (158 atoms): 370 to 707 s each on 16 vCPUs (AMD EPYC, Intel Xeon)."]}